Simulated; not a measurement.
{"formula": "Rb3Ce2InSe6", "space_group": "C2/m", "property": "magnetic ground state among collinear orders", "method": {"name": "r²SCAN+rVV10", "program": "dft", "known_error": "On compounds of Ce, Yb and the actinides in our tests, it told rightly whether a magnet has a net moment or is an antiferromagnet in 29 of 41, and gave moments to 30 of 43 that have no magnetic order. Its competing phases and elements may have used any of our builds. Put on one zero, their energies agreed within 0.13 meV per atom in nine of ten, but about one magnetic run in fifty ended in another state."}, "notes": ["The moments are spins alone, and a site's is that within a sphere whose radius is about 0.4 of its atom's shortest bond.", "r²SCAN leaves the 4f electron of trivalent Ce at the Fermi level, which can make an insulator a metal. A partly filled 4f shell has several states in r²SCAN, and a calculation can end in one that is up to 0.1 eV per atom above the lowest.", "Beside the open 4f shell of trivalent Ce, Eu or Yb, the gap in r²SCAN+rVV10 usually opens at the 4f levels, and was 4 to 8 times too narrow in our tests on five oxides.", "The moment on Ce is the spin alone, without the orbital moment, which opposes the spin and is usually larger."], "caution": "Some of these results are doubtful; see the notes after them.", "values": {"magnetic_order": "ferromagnetic", "kind_of_order_is_decided_in_this_method": false, "net_moment_μB_per_formula_unit": 2.0, "magnetisation_T": 0.062, "site_moments_μB": {"Ce": 1.02}, "list_of_orders": [{"order": "spins opposed in 2/3 of the Ce–Ce pairs at 4.29 Å and none at 8.30 Å", "energy_meV_per_magnetic_atom": -0.9}, {"order": "spins opposed in 2/3 of the Ce–Ce pairs at 4.29 Å and all at 8.30 Å", "energy_meV_per_magnetic_atom": -0.8}, {"order": "spins opposed in 1/3 of the Ce–Ce pairs at 4.29 Å and none at 8.30 Å", "energy_meV_per_magnetic_atom": -0.7}, {"order": "spins opposed in 2/3 of the Ce–Ce pairs at 4.29 Å and half at 8.30 Å", "energy_meV_per_magnetic_atom": -0.7}, {"order": "spins opposed in all of the Ce–Ce pairs at 4.29 Å and none at 8.30 Å", "energy_meV_per_magnetic_atom": -0.6}, {"order": "parallel spins", "energy_meV_per_magnetic_atom": 0}]}, "structure": {"cell": {"a": 7.425, "b": 12.867, "c": 8.299, "beta": 107.43}, "sites": [["Rb", "2a", 0, 0, 0], ["Rb", "4g", 0, 0.3299, 0], ["Ce", "4h", 0, 0.1663, 0.5], ["In", "2d", 0, 0.5, 0.5], ["Se", "4i", 0.2499, 0, 0.7009], ["Se", "8j", 0.2251, 0.3413, 0.6993]], "relaxed_in": "r²SCAN+rVV10", "starting_structure": "a calculated one from the Alexandria database"}, "ground_state": {"method": "r²SCAN+rVV10", "program": "dft", "energy_above_hull_meV_per_atom": 61}, "notes_on_the_results": {"notes": ["By their coarse meshes of k-points, the list's energies can be several meV off.", "The lowest orders that were compared lie within 1 meV per magnetic atom of each other, so in this method the crystal would order only below about 10 K, if at all, unless other pairs of spins couple more strongly.", "The magnetic order is undecided, since the lowest states are too close to rank with confidence. One of them has opposed spins and no net moment, and the values are for another.", "No state is clearly lower than this one, of those found from 11 collinear starts. The list's distances and energies, per Ce, are from rougher runs with fewer k-points, on the structure relaxed from parallel spins. With the full k-points, and relaxed only where that promised a gain, the best other state lies 0.3 meV per Ce lower. That is so slight that parallel spins are shown by convention. In the rougher runs, an opposed order at −0.6 meV per Ce has a gap in r²SCAN+rVV10 that is 0.06 eV wider than parallel spins'. The list leaves out further states, from −0.6 up."]}}